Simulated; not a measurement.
{"formula": "C16H17NO3S", "space_group": "P-1", "property": "Bader charges", "method": {"name": "r²SCAN+rVV10, with Bader's analysis of the density", "program": "our DFT code", "known_error": "In our tests on over 100 crystals, our DFT code's and VASP's mean charges of an element differed by 0.01 e in the median, and by about 0.3 e at most, in perchlorates, where our DFT code's match a calculation with all the electrons."}, "notes": ["Sites are numbered by element in the order of the structure's list, and are given only where an element's atoms differ by 0.05 e or more.", "A Bader charge is not an oxidation state: in a salt it's usually smaller, and in an alloy it also counts how the atoms share the space.", "Our own script averages the atoms' charges, and gives any maximum of the density on a bond between two like atoms of a non-metal or metalloid to those atoms.", "The remaining notes are on the crystal's structure and ground state.", "In a crystal of molecules, the gap in r²SCAN+rVV10 was typically 35 to 45% narrower than by G₀W₀ in our tests."], "structure": {"cell": {"a": 7.903, "b": 9.672, "c": 10.047, "alpha": 73.88, "beta": 82.89, "gamma": 74.82}, "sites": [["C", "2i", 0.0056, 0.0587, 0.287], ["C", "2i", 0.0453, 0.3184, 0.9027], ["C", "2i", 0.0487, 0.1887, 0.8674], ["C", "2i", 0.0736, 0.8362, 0.6364], ["C", "2i", 0.0782, 0.4411, 0.8014], ["C", "2i", 0.0872, 0.1792, 0.7303], ["C", "2i", 0.103, 0.042, 0.6898], ["C", "2i", 0.1131, 0.4336, 0.6642], ["C", "2i", 0.1191, 0.3034, 0.6291], ["C", "2i", 0.1768, 0.0467, 0.2121], ["C", "2i", 0.226, 0.8724, 0.5711], ["C", "2i", 0.358, 0.8071, 0.4783], ["C", "2i", 0.3683, 0.5242, 0.303], ["C", "2i", 0.4131, 0.7507, 0.9245], ["C", "2i", 0.4408, 0.6353, 0.3423], ["C", "2i", 0.4785, 0.1345, 0.1065], ["H", "2i", 0.0238, 0.7457, 0.6277], ["H", "2i", 0.0181, 0.3229, 1.0099], ["H", "2i", 0.0248, 0.0935, 0.9468], ["H", "2i", 0.0753, 0.5422, 0.8293], ["H", "2i", 0.138, 0.5283, 0.5837], ["H", "2i", 0.1495, 0.2973, 0.5224], ["H", "2i", 0.2454, 0.5765, 0.2516], ["H", "2i", 0.3039, 0.7797, 0.9974], ["H", "2i", 0.3442, 0.0454, 0.5739], ["H", "2i", 0.3465, 0.4353, 0.3929], ["H", "2i", 0.3597, 0.7463, 0.831], ["H", "2i", 0.4606, 0.7255, 0.253], ["H", "2i", 0.4631, 0.4738, 0.231], ["H", "2i", 0.4284, 0.1289, 0.0122], ["H", "2i", 0.4455, 0.9761, 0.8444], ["H", "2i", 0.4354, 0.415, 0.6076], ["H", "2i", 0.4914, 0.6404, 0.972], ["O", "2i", 0.2424, 0.9541, 0.1476], ["O", "2i", 0.3149, 0.6997, 0.4403], ["O", "2i", 0.4937, 0.8476, 0.4371], ["N", "2i", 0.2405, -0.0033, 0.605], ["S", "2i", 0.2895, 0.1814, 0.2221]], "relaxed_in": "r²SCAN+rVV10", "starting_structure": "a measured one from the Crystallography Open Database"}, "values": {"mean_charges_e": {"C": 0.23, "H": 0.08, "O": -1.19, "N": -1.34, "S": 0.0}, "charges_of_unlike_sites_e": {"C1": -0.01, "C2": -0.03, "C3": -0.01, "C4": -0.02, "C5": -0.04, "C6": 0.02, "C7": 0.48, "C8": -0.04, "C9": -0.02, "C10": 0.93, "C11": 0.42, "C12": 1.64, "C13": -0.01, "C14": -0.01, "C15": 0.42, "C16": -0.07, "H1": 0.09, "H2": 0.05, "H3": 0.07, "H4": 0.04, "H5": 0.06, "H6": 0.05, "H7": 0.05, "H8": 0.06, "H9": 0.54, "H10": 0.01, "H11": 0.01, "H12": 0.07, "H13": 0.02, "H14": 0.07, "H15": 0.06, "H16": 0.05, "H17": 0.0, "O1": -1.19, "O2": -1.15, "O3": -1.25}, "mean_basin_volumes_Å3": {"C": 9.6, "H": 6.2, "O": 15.5, "N": 12.8, "S": 26.8}}, "ground_state": {"method": "r²SCAN+rVV10", "program": "our DFT code", "energy_above_hull_meV_per_atom": 164, "magnetic_order": "none"}, "notes_on_the_results": {"notes": ["The basins leave out 2% of the cell, where the density is under 0.001 electrons per bohr³.", "The remaining notes are on the crystal's structure and ground state.", "Its volume ends 9% smaller than in the measured structure from which it began. The calculation leaves out thermal and zero-point expansion."]}, "run_times": {"this_property": ["Our DFT code, r²SCAN+rVV10 single point with Bader charges (76 atoms, 64 k-points): 65 s on 16 vCPUs (Intel Xeon)."]}}